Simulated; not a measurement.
{"formula": "Cu3VS4", "space_group": "P-43m", "property": "point defect", "of": {"defect": "interstitial Cu"}, "method": {"name": "r²SCAN supercell at one k-point, searched from several starting structures in PBEsol, corrected for its size, and set against HSE06's band edges", "program": "VASP 6.6.1, with our DFT code for the band edges and the permittivity, our DFT code for the search for higher spins, and pydefect 0.10.1 for the correction", "known_error": "This sort of defect wasn't checked systematically, but donors' levels deeper than 0.1 eV were 0.4 eV from measured ones on average, and anion vacancies' 0.6 eV; formation energies were 0.5 eV off for Schottky and Frenkel pairs, nearly all in halides, and a like calculation of neutral oxygen vacancies was 0.8 eV off."}, "notes": ["Charges from +3 to −1 were calculated, in a supercell of 64 atoms whose images lie 10.8 Å apart. There, at one mean-value k-point, away from Γ, VASP relaxed nine defect structures with PBEsol, and then, with r²SCAN, the best at each charge that the defect held. A relaxation stops, often at its first step in the second functional, once it is predicted to gain under 4 meV more in the first or 8 meV in the second, and that gain is counted. One that runs out of steps may have up to 50 meV left. The size correction (after Kumagai and Oba) uses a static permittivity of 7.2.", "Where Cu has a partly filled d or f shell, its levels are less sure, since r²SCAN misplaces such a shell.", "The remaining notes are on the crystal's structure and ground state.", "r²SCAN puts Cu's and Ag's filled d levels too high, so such a compound's gap is typically 0.6 to 1.1 eV too narrow, and can close."], "caution": "Some of these results are doubtful; see the notes after them.", "values": {"host_band_gap_eV": 2.04, "stable_charges": [1, 0, -1], "transition_levels": [{"charges": "+1/0", "above_valence_band_eV": 1.4, "below_conduction_band_eV": 0.64}, {"charges": "0/-1", "above_valence_band_eV": 1.82, "below_conduction_band_eV": 0.22}], "formation_energy_with_fermi_level_at_valence_band_top_eV": {"+1": -0.28, "0": 1.12, "-1": 2.94}, "formation_energy_with_fermi_level_in_mid_gap_eV": 0.74, "growth_for_these_energies": {"favours_the_defect": "most", "chemical_potentials_from_elements_at_0_K_eV": {"Cu": 0.0}, "in_equilibrium_with": ["elemental Cu"]}, "opposite_growth": {"chemical_potentials_from_elements_at_0_K_eV": {"Cu": -0.82}, "in_equilibrium_with": ["solid VS₄ from the Materials Project"], "adds_to_formation_energy_eV": 0.82}, "unpaired_electrons": {"+1": 0, "0": 1, "-1": 2}, "capture_of_a_carrier": {"charge_before": 0, "captures": "hole", "zero_phonon_line_eV": 1.4, "relaxation_energy_eV": 0.03, "mean_phonon_energy_meV": null, "huang_rhys_factor": null, "classical_barrier_to_nonradiative_capture_eV": null, "emission_peak_if_radiative_eV": 1.36, "emission_width_at_300_K_eV": 0.1}}, "structure": {"cell": {"a": 5.375}, "sites": [["Cu", "3c", 0, 0.5, 0.5], ["V", "1b", 0.5, 0.5, 0.5], ["S", "4e", 0.2632, 0.2632, 0.2632]], "relaxed_in": "r²SCAN", "starting_structure": "a measured one from the Crystallography Open Database"}, "ground_state": {"method": "r²SCAN", "program": "our DFT code", "energy_above_hull_meV_per_atom": 0, "magnetic_order": "none"}, "notes_on_the_results": {"notes": ["Aligned by the mean electrostatic potential, HSE06's valence-band top lies 0.58 eV below r²SCAN's, and its conduction-band bottom 0.26 eV above r²SCAN's, whose gap is 1.20 eV with the supercell's settings. Unless it is said below, a deep level stays put while those edges move, so its depth changes by that edge's shift.", "At a charge of +1, it has 3 S at 2.34 Å and 3 Cu at 2.71 Å. At a charge of 0, with one unpaired electron and 77% of the atoms' spin on three V, it has 3 S at 2.33 Å and 3 Cu at 2.71 Å. At a charge of −1, with two unpaired electrons and 75% of the atoms' spin on three V, it has 3 S at 2.33 Å and 3 Cu at 2.71 Å.", "Where a closed shell's last filled and first empty orbitals lay close in energy and were at least partly localised, our DFT code relaxed it in r²SCAN both without spin and as a triplet. For the charge of −1, where they lay 0.06 eV apart, the triplet was then relaxed in VASP too, and there it lies 0.78 eV lower than the closed shell once the spread carriers have moved with the band edges (0.26 eV lower before), and so takes its place. No state with opposed spins and no net moment was sought.", "At a charge of 0 the defect can capture a hole from the valence-band top, which frees 1.40 eV. The atoms then move, by 0.4 amu^½ Å in mass-weighted distance, and give 0.03 eV to phonons, so the emission peaks at 1.36 eV. They relax too little within the cell for the phonons' energy to be told from noise, but by a classical estimate the band is 0.10 eV wide at half its height at 300 K. As it came, that energy is 46 meV, for a Huang–Rhys factor of 0.7, which is only for information. The two states' parabolas cross 14.0 eV up, which is the classical barrier to capture without light. Any error in HSE06's gap passes into these energies. With so little relaxation the barrier can't be told from noise either. In our tests in GaN, this method's emission peaks were 0.15 to 0.9 eV too low.", "With the Fermi level less than 0.28 eV above the valence-band top its energy is below zero, so it would form until it had pushed the Fermi level back.", "The level (0/−1) lies inside r²SCAN's own conduction band, and would leave the gap if it moved with that edge to HSE06's. Each charge's spin was chosen in PBEsol, unless a triplet was run as above, and at a k-point that splits degenerate levels, so a higher one may be the true one. Only its likeliest places were calculated, so a lower one may have been missed. Only the nearest neighbours are listed, so longer bonds may be left out."]}, "run_times": {"this_property": ["Our DFT code, r²SCAN single point (8 atoms, 54 k-points): 7 s on 4 vCPUs (AMD EPYC).", "Our DFT code, HSE06 single point with band energies (8 atoms, 5×5×5 k-mesh, bands at 4 k-points): 64 s on 16 vCPUs (AMD EPYC).", "Our DFT code, r²SCAN single point with band energies (8 atoms, 128 k-points, bands at 4 k-points): 7 s on 4 vCPUs (AMD EPYC).", "Our DFT code, r²SCAN DFPT Γ-point phonons, permittivity and Born charges with their ground state (8 atoms, 5×5×5 k-mesh, further k-points of its own for the field's response): 19 s on 16 vCPUs (AMD EPYC).", "pydefect, finite-size charge corrections, 17 runs: 2 to 4 s each on 4 vCPUs, summing to 50 s.", "Our DFT code, r²SCAN relaxation of a supercell's atoms, to compare its spins, 2 runs (65 atoms, 1 k-point): 75 s (2 steps) and 16 min (spin-polarised, 3 steps) on 4 vCPUs (Intel Xeon).", "Its runs, timed or not, include those on the perfect crystal, and any on an element, but not those behind its hull of competing phases."]}}